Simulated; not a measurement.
{"formula": "Cs2SiSe4", "space_group": "C2/m", "property": "Seebeck coefficient against doping and temperature", "of": {"carriers": "electrons"}, "method": {"name": "Boltzmann equation at a constant relaxation time, on r²SCAN's bands with spin–orbit coupling and without rVV10", "program": "The DFT code and BoltzTraP2 26.3.1", "known_error": "In our only tests with gaps over 1 eV in r²SCAN, on three oxides and TiCoSb, whose gaps reach 2.2 eV, it fell short of all 14 measured coefficients, typically by a third. Our checks add no k-points between the lines that a note describes, so a value can occasionally be off by several times what they show, above all where many bands cross near an edge, as in a supercell."}, "notes": ["Each mass is that of one parabolic band with as many electrons and the same conductivity or Seebeck coefficient.", "The values without an axis are for grains of all orientations side by side. In so low a symmetry the axes are the conductivity's principal ones, which are found anew at each doping and temperature.", "While one sign of carrier conducts, the coefficient depends on how the relaxation time changes with energy, and not on its length. The second set of values has scattering in proportion to the density of states, which in doped crystals missed measurements by more, nearly always falling short, and sometimes had the wrong sign.", "The highest power factor is sought among the dopings of 10¹⁷ to 10²¹ per cm³ that give the coefficient the carriers' own sign, and leave the Fermi level within 0.5 eV of the gap.", "Doping only moves the Fermi level in the static crystal's bands, which is crude at 10²¹ per cm³. Phonon drag and polarons are left out, and whether the crystal can be so doped or so heated isn't calculated.", "The remaining notes are on the crystal's structure and ground state.", "The gap in r²SCAN+rVV10 is typically 20 to 30% too narrow, by our tests."], "values": {"net_doping_per_cm3": [1e+18, 1e+19, 1e+20, 1e+21], "seebeck_coefficient_microvolt_per_K": {"300 K": [-605, -407, -212, -43], "600 K": [-672, -474, -276, -80], "900 K": [-704, -506, -307, -105]}, "seebeck_coefficient_with_scattering_by_density_of_states_microvolt_per_K": {"300 K": [-563, -365, -168, 1], "600 K": [-632, -433, -235, -39], "900 K": [-672, -473, -275, -73]}, "seebeck_coefficient_by_axis_microvolt_per_K": {"best conducting": {"300 K": [-615, -417, -224, -62], "600 K": [-684, -486, -288, -90], "900 K": [-712, -514, -315, -111]}, "second": {"300 K": [-589, -391, -195, -15], "600 K": [-655, -456, -258, -65], "900 K": [-693, -495, -297, -98]}, "third": {"300 K": [-616, -417, -216, -5], "600 K": [-661, -462, -263, -60], "900 K": [-693, -495, -296, -92]}}, "conductivity_over_relaxation_time_1e18_per_ohm_m_s": {"300 K": [0.012, 0.12, 1.2, 6.8], "600 K": [0.0072, 0.072, 0.69, 4.5], "900 K": [0.0044, 0.044, 0.43, 3.1]}, "conductivity_over_relaxation_time_by_axis_1e18_per_ohm_m_s": {"best conducting": {"300 K": [0.018, 0.18, 1.8, 13], "600 K": [0.012, 0.12, 1.2, 8.4], "900 K": [0.0079, 0.078, 0.76, 5.7]}, "second": {"300 K": [0.014, 0.14, 1.3, 5.8], "600 K": [0.0073, 0.072, 0.68, 3.9], "900 K": [0.0042, 0.042, 0.4, 2.7]}, "third": {"300 K": [0.0038, 0.038, 0.37, 1.8], "600 K": [0.0022, 0.022, 0.21, 1.2], "900 K": [0.0013, 0.013, 0.12, 0.82]}}, "fermi_level_above_the_conduction_band_bottom_eV": {"300 K": [-0.13, -0.07, 0.0, 0.1], "600 K": [-0.32, -0.2, -0.07, 0.07], "900 K": [-0.53, -0.35, -0.17, 0.03]}, "conductivity_mass_in_electron_masses": {"300 K": [2.3, 2.3, 2.4, 4.2], "600 K": [3.9, 3.9, 4.1, 6.2], "900 K": [6.3, 6.4, 6.6, 9.1]}, "seebeck_mass_in_electron_masses": {"300 K": [2.4, 2.4, 2.3, 1.4], "600 K": [2.0, 2.0, 1.9, 1.4], "900 K": [1.7, 1.7, 1.7, 1.3]}, "highest_power_factor_over_relaxation_time_1e10_W_per_m_K2_s": {"300 K": 5.4, "600 K": 6.2, "900 K": 5.4}, "doping_at_that_power_factor_per_cm3": {"300 K": 2e+20, "600 K": 3e+20, "900 K": 3e+20}, "seebeck_coefficient_at_that_power_factor_microvolt_per_K": {"300 K": -175, "600 K": -194, "900 K": -201}, "gap_of_these_bands_eV": 2.24}, "structure": {"cell": {"a": 15.162, "b": 7.577, "c": 10.027, "beta": 121.97}, "sites": [["Cs", "4i", 0.0878, 0, 0.3522], ["Cs", "4i", 0.3407, 0, 0.2186], ["Si", "4i", 0.3435, 0, 0.7997], ["Se", "4i", 0.1869, 0, 0.7687], ["Se", "4i", 0.3731, 0, 0.6072], ["Se", "8j", 0.0887, 0.2554, 0.0361]], "relaxed_in": "r²SCAN+rVV10", "starting_structure": "a measured one from the Crystallography Open Database"}, "ground_state": {"method": "r²SCAN+rVV10", "program": "dft", "energy_above_hull_meV_per_atom": 0, "magnetic_order": "none"}, "notes_on_the_results": {"notes": ["The bands have a gap of 2.24 eV, against a gap of 2.26 eV without spin–orbit coupling.", "Within 0.3 eV of their bottom, the conduction bands have minima at the zone-boundary point k = (1, 0, −0.5) (one valley), at the zone-boundary point k = (0, 0, 0.5) (one valley, 0.18 eV higher) and at the zone-boundary point k = (1, 0, −0.5) (one valley, 0.22 eV higher). Here k is in the reciprocal axes of the conventional cell. Valleys with a barrier of under 15 meV between them count as one. Where two bands cross, the interpolation can make the crossing look like a valley.", "The sums count the calculated bands' states within 1.2 eV of the band edges, with BoltzTraP2's limit on the Fermi function's argument (fd._FD_XMAX) set to 60. For the second set, our script finds the mean squared velocity at each energy in bins of 0.005 meV, on up to eight randomly shifted k-meshes.", "BoltzTraP2 interpolated the bands from 269 k-points that symmetry leaves distinct, and misses further points near the edges by about 1 meV. The crystal's lattice planes lie up to 8.5 Å apart, so each k-point near a band edge was put on a line of 16 across the zone, at right angles to those planes. As a check, the sums were repeated with lines of half as many, and with a Fourier series that is smoother from one line to the next, each time with other random shifts. That changes the given tables of Seebeck coefficients and conductivities by 1% or less, with a coefficient's size taken as at least 86 μV/K and at most 500."]}, "run_times": {"this_property": ["r²SCAN single point (14 atoms, 24 k-points): 12 s on 4 vCPUs (AMD EPYC).", "r²SCAN single point (14 atoms, 96 k-points): 11 s on 16 vCPUs (AMD EPYC).", "r²SCAN single point with band energies, 2 runs (14 atoms, 24 k-points): 15 s (bands at 60 k-points) and 17 s (bands at 38 k-points) on 16 vCPUs (AMD EPYC).", "r²SCAN single point with band energies (14 atoms, 24 k-points, bands at 10 k-points): 18 s on 4 vCPUs (AMD EPYC).", "r²SCAN+SOC single point with band energies, 2 runs (14 atoms, 24 k-points): 37 s (bands at 32 k-points) and 52 s (bands at 92 k-points) on 16 vCPUs.", "r²SCAN+SOC single point with band energies (14 atoms, 24 k-points, bands at 179 k-points): 3.9 min on 16 vCPUs (Intel Xeon).", "BoltzTraP2, band interpolation and Boltzmann transport, 3 runs (14 atoms, 15 bands): from 12 s (137 irreducible k-points) to 14 s (269 irreducible k-points) on 4 vCPUs (AMD EPYC), summing to 40 s.", "BoltzTraP2, band interpolation and search for valleys (14 atoms, 15 bands, 96 irreducible k-points): 3 s on 4 vCPUs (AMD EPYC).", "Together these used 1.7 vCPU-hours."]}}